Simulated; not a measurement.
{"formula": "ZrCl2", "space_group": "P-1", "property": "band gap and magnetic moments under pressure", "method": {"name": "r²SCAN+rVV10, from cells of slightly less and more volume with the shape and atoms relaxed, at 0 K", "program": "dft", "known_error": "In our tests of r²SCAN on nine mostly stiff crystals without moments, the gap's dE/d ln V was on average 1.0 eV from the measured one and its dE/dP 7 meV per GPa, though a soft crystal's error per GPa can be many times that, and those tests say nothing of a magnet's slopes."}, "notes": ["The remaining notes are on the crystal's structure and ground state.", "The crystal lies 77 meV per atom above another structure of this formula, a measured one (COD 1530902) in space group R3m.", "r²SCAN+rVV10 can choose the wrong magnetic order, or give one to a crystal that really has none."], "caution": "The crystal's structure or ground state is in some doubt; see the notes after the results.", "structure": {"cell": {"a": 7.891, "b": 8.072, "c": 8.145, "alpha": 107.72, "beta": 107.89, "gamma": 107.04}, "sites": [["Zr", "2i", 0.0358, 0.1108, 0.3145], ["Zr", "2i", 0.1091, 0.3173, 0.0375], ["Zr", "2i", 0.2796, 0.0323, 0.0955], ["Cl", "2i", 0.0794, 0.2283, 0.6873], ["Cl", "2i", 0.15, 0.4617, 0.3783], ["Cl", "2i", 0.2361, 0.6938, 0.0826], ["Cl", "2i", 0.3172, 0.9246, 0.7797], ["Cl", "2i", 0.3803, 0.1497, 0.4525], ["Cl", "2i", 0.4604, 0.3764, 0.1519]], "relaxed_in": "r²SCAN+rVV10", "starting_structure": "a calculated one from the Materials Project"}, "values": {"gap_slope_with_pressure_meV_per_GPa": -44.0, "gap_slope_with_log_volume_eV": 1.43, "least_direct_gap_slope_with_log_volume_eV": 1.46, "log_moment_slope_with_log_volume": 1.36, "hydrostatic_bulk_modulus_GPa": 32.6}, "ground_state": {"method": "r²SCAN+rVV10", "program": "dft", "energy_above_hull_meV_per_atom": 77, "band_gap_eV": 0.56, "magnetic_order": "antiferromagnetic", "kind_of_order_is_decided_in_this_method": false}, "notes_on_the_results": {"notes": ["With 2% less and more volume (steps of 0.02 in ln V), and the shape and atoms relaxed, in the same magnetic order, the pressure changes by +0.71 and −0.60 GPa, which is a bulk modulus of 32.6 GPa. Each 1% of volume changes a by 0.31%, b by 0.29% and c by 0.27%, and the angles too.", "The r²SCAN+rVV10 gap changes by −29 meV when squeezed and by +28 meV when stretched, so dE/d ln V is 1.43 eV and dE/dP is −44.0 meV per GPa.", "The least direct gap changes by −30 meV when squeezed and by +29 meV when stretched, so its dE/d ln V is 1.46 eV and its dE/dP is −44.8 meV per GPa.", "The integral of the spin density's size, which is 0.10 μB per atom, changes by −3.01% when squeezed and by +2.44% when stretched, so d ln m/d ln V is 1.36.", "The remaining notes are on the crystal's structure and ground state.", "The crystal's relaxation began in space group R-3 with 18 atoms in the primitive cell, and didn't keep that symmetry.", "Against the structure on which the magnetic orders were first compared, the lowest one's relaxation strains the crystal by up to 1.9% and shifts atoms by up to 0.19 Å.", "Where a spin is spread over several atoms, as here, the gap in r²SCAN+rVV10 was typically about half of HSE06's in our tests."]}, "run_times": {"this_property": ["r²SCAN+rVV10 relaxation in a fixed cell, 11 runs (18 atoms, 96 k-points, spin-polarised): from 2.0 min (3 steps) to 5.5 min (6 steps) on 16 vCPUs (AMD EPYC), summing to 35 min.", "r²SCAN+rVV10 single point with band energies, 3 runs (18 atoms, 96 k-points, spin-polarised): from 62 s to 65 s (both of those: bands at 52 k-points) on 16 vCPUs (AMD EPYC), summing to 3.2 min.", "Together these used 10 vCPU-hours."]}}